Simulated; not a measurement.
{"formula": "Sc2CoIn", "space_group": "P4/mmm", "property": "vacancy", "of": {"defect": "In vacancy", "charge": 0}, "method": {"name": "r²SCAN supercell, relaxed in a fixed cell", "program": "dft", "known_error": "In 25 pure metals the vacancy's energy was 0.3 eV from the measured one on average and up to 1.1 eV off; no alloy or metallic compound was checked, and of magnetic compounds only two oxides, whose O vacancies were 0.3 and 0.9 eV too high."}, "notes": ["It is in a ferromagnetic supercell of 48 atoms that repeats every 10.2 Å.", "In the compound the chemical potential of In is at most its element's, and wherever it is lower, the vacancy costs less by as much.", "The remaining notes are on the crystal's structure and ground state.", "r²SCAN can give a metal moments that are too large, or that the real one lacks, and can choose the wrong order."], "caution": "The crystal's structure or ground state is in some doubt; see the notes after the results.", "structure": {"cell": {"a": 3.276, "c": 7.121}, "sites": [["Sc", "2g", 0, 0, 0.2111], ["Co", "1c", 0.5, 0.5, 0], ["In", "1d", 0.5, 0.5, 0.5]], "relaxed_in": "r²SCAN", "starting_structure": "a calculated one from the Open Quantum Materials Database"}, "values": {"formation_energy_with_its_atom_put_in_its_element_eV": 2.0, "the_same_with_no_atom_moved_eV": 2.12, "element_as": "tetragonal In (space group I4/mmm)", "change_of_net_moment_muB": -0.7}, "ground_state": {"method": "r²SCAN", "program": "dft", "energy_above_hull_meV_per_atom": 0, "magnetic_order": "ferromagnetic", "kind_of_order_is_decided_in_this_method": false}, "notes_on_the_results": {"notes": ["Relaxing moves the nearest atoms: 8 Sc by 0.07 Å inwards; 4 In by under 0.01 Å; 2 Co by 0.04 Å outwards.", "A learned potential (PET-OMat) gave DFT its first guess, and found no other low minimum by pushing the atoms around this vacancy.", "The remaining notes are on the crystal's structure and ground state.", "The magnetic order is undecided, since the lowest states are too close to rank with confidence."]}, "run_times": {"this_property": ["The learned potential PET-OMat, relaxations of a supercell with a vacancy (47 atoms, 1 defect position): 20 s on 16 vCPUs (AMD EPYC).", "r²SCAN relaxation in a fixed cell, 2 runs (3×3×3 k-mesh, spin-polarised, 4 steps): 90 s (47 atoms) and 1.8 min (48 atoms) on 16 vCPUs (AMD EPYC).", "r²SCAN single point, 3 runs (spin-polarised): from 43 s (4 atoms, 2,160 k-points) to 5.8 min (47 atoms, 180 k-points) on 16 vCPUs (AMD EPYC), summing to 7.9 min.", "r²SCAN single point (4 atoms, 324 k-points, spin-polarised): 19 s on 4 vCPUs (AMD EPYC).", "Together these used 3.1 vCPU-hours.", "Its runs, timed or not, include those on the perfect crystal, but not any shared ones behind its element's energy."]}}